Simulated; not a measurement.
{"formula": "RbTlPSe4", "space_group": "P2_1/m", "property": "electric field gradients and quadrupole couplings", "method": {"name": "r²SCAN+rVV10", "program": "dft", "known_error": "In our tests on 74 crystals, 83 quadrupole couplings of various elements lay typically 10% from the measured ones, and within 25% four times in five, though small ones can be far off."}, "notes": ["The gradients are for atoms at rest. Vzz is the tensor's principal value of largest size. A coupling is the size of eQVzz/h, for the isotope's tabulated quadrupole moment Q (Stone, IAEA, INDC(NDS)-0833, 2021). A site's number counts its element's sites in the structure's order.", "Spin–orbit coupling is left out, which can move the gradients at and beside Tl. In our tests it moved some heavy elements' by next to nothing, and Bi's in Bi₂Se₃ by over half.", "We haven't compared a gradient at Tl with measurement, so the known error doesn't cover it."], "caution": "Some of these results are doubtful; see the notes after them.", "values": {"sites": {"Rb": {"Vzz_1e21_V_per_m2": 1.32, "asymmetry": 0.67, "Vzz_axis": "at 72° to its shortest bond (to Se)", "isotope": "87Rb", "quadrupole_coupling_size_MHz": 4.25, "highest_NQR_line_MHz": 2.28}, "Tl": {"Vzz_1e21_V_per_m2": -12.3, "asymmetry": 0.53}, "P": {"Vzz_1e21_V_per_m2": 1.7, "asymmetry": 0.8}, "Se1": {"Vzz_1e21_V_per_m2": 49.0, "asymmetry": 0.04}, "Se2": {"Vzz_1e21_V_per_m2": 44.4, "asymmetry": 0.45}, "Se3": {"Vzz_1e21_V_per_m2": -40.9, "asymmetry": 0.89}}}, "structure": {"cell": {"a": 7.016, "b": 6.38, "c": 9.872, "beta": 109.13}, "sites": [["Rb", "2e", 0.3087, 0.25, 0.4677], ["Tl", "2e", 0.1844, 0.25, 0.9078], ["P", "2e", 0.6959, 0.25, 0.2712], ["Se", "2e", 0.8298, 0.25, 0.503], ["Se", "2e", 0.9167, 0.25, 0.1583], ["Se", "4f", 0.4673, 0.5067, 0.1953]], "relaxed_in": "r²SCAN+rVV10", "starting_structure": "a calculated one from the Alexandria database"}, "ground_state": {"method": "r²SCAN+rVV10", "program": "dft", "energy_above_hull_meV_per_atom": 97, "magnetic_order": "none"}, "notes_on_the_results": {"notes": ["At Rb, a coarser mesh of k-points changes the gradient by 12%.", "At Tl, P, Se1, Se2 and Se3, a coarser mesh of k-points may change the gradient by up to a quarter, or by 0.04 × 10²¹ V/m² where it is small.", "Where the asymmetry is near 1, Vzz's sign and axis say little.", "The remaining notes are on the crystal's structure and ground state.", "The crystal's relaxation moved far from the starting structure."]}, "run_times": {"this_property": ["r²SCAN+rVV10 single point with electric field gradients, 2 runs (14 atoms): 11 s (216 k-points) and 59 s (490 k-points) on 16 vCPUs."]}}